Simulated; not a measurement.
{"formula": "Ti6IrAu", "space_group": "Pm-3", "property": "optical response and colour of a metal", "method": {"name": "r²SCAN", "program": "dft", "known_error": "In our tests on 21 metals, its reflectance near 633 nm missed the measured one by 4 percentage points in the median, but by 19 to 28 in copper, TiN and AuAl₂, and in an earlier test by 38 in VN."}, "notes": ["The spectrum is that of independent particles, without local fields or spin–orbit coupling. The free electrons' damping isn't calculated, but taken as 0.1 eV. The transitions between bands are smeared by 0.1 eV, and their lifetimes, which would smooth peaks and dips, are left out.", "A reflectance is a flat surface's at normal incidence, and the colour is that of its mirror reflection in daylight. They and ε are means over polarisations. The film is free-standing and has that mean ε, and the sunlight is AM1.5G. The sphere is far smaller than the wavelength, and a value for a range is a mean over photon energy. The dip is the lowest clear local minimum from 390 to 750 nm, and its place is only rough.", "These are the figures of the magnetic order that is given, and can change much with that order. The plasma energy and colour can be far off if the moments are false. Its magnetic order, with its orbitals, has less symmetry than the structure, and so adds to any difference between polarisations. Domains, or warmth, would average that part out.", "The lowest plasmon is taken as the first energy at which ε₁ rises through zero with an ε₂ under 2, or under 5 if that zero is sharp. The strongest peak of energy loss can lie far higher. Over 8 eV ε₁ often grazes zero, so the plasmon can be many eV wide, and another zero could have counted. Its energy hasn't been tested against measurement."], "caution": "The crystal's structure or ground state is in some doubt; see the notes after the results.", "values": {"unscreened_plasma_energy_of_free_electrons_eV": 3.06, "lowest_plasmon_eV": 14.09, "interband_onset_eV": null, "reflectance_percent": {"450 nm": 48, "550 nm": 60, "633 nm": 65, "650 nm": 66}, "permittivity_at_633_nm": {"ε1": -9.7, "ε2": 24}, "dip_in_reflectance": {"wavelength_nm": 410, "reflectance_percent": 43}, "interband_ε2": {"0.5 eV": 68, "0.75 eV": 57, "1 eV": 52, "1.25 eV": 52, "1.5 eV": 42, "2 eV": 23, "3 eV": 12, "5 eV": 8.2}, "plasmonic_quality_−ε1/ε2_at_633_nm": 0.41, "colour_CIELAB": {"L*": 82, "a*": 0, "b*": 11, "C*": 11}, "sunlight_absorbed_by_an_opaque_piece_percent": 38, "daylight_through_a_10_nm_film_percent": 23, "absorption_of_a_small_sphere_in_water_um2_per_um3": {"400 to 700 nm": 17, "700 to 1350 nm": 3.2}, "mean_interband_ε2_from_800_to_2500_nm": 53}, "structure": {"cell": {"a": 5.05}, "sites": [["Ti", "6f", 0.2467, 0, 0.5], ["Ir", "1a", 0, 0, 0], ["Au", "1b", 0.5, 0.5, 0.5]], "relaxed_in": "r²SCAN", "starting_structure": "a calculated one, made by putting other elements into a structure from the Materials Project or the Crystallography Open Database and relaxing it with the learned potential PET-OMat"}, "ground_state": {"method": "r²SCAN", "program": "dft", "energy_above_hull_meV_per_atom": 3, "magnetic_order": "ferrimagnetic", "kind_of_order_is_decided_in_this_method": false}, "notes_on_the_results": {"notes": ["The mean ε₁ first rises through zero at 0.43 eV, but with an ε₂ of 82 that is too damped to count as a plasmon. The lowest zero that is sharp, or has little loss, is the plasmon at 14.09 eV.", "Up to 8 eV, the mean ε₂ of the transitions between bands has a local peak of 17 at 4.0 eV. It is already over 1 at 0.3 eV, the lowest energy that is looked at, so no onset is given. A clear window, in which it stays under 1 just above the plasmon, is looked for only where the plasmon lies under 5 eV.", "The absorption of a small sphere of it in water has no strong, clear peak between 0.5 and 5 eV, but rises to 65 μm² per μm³ by 5 eV. The sphere's plasmon needs ε₁ near −3.5 and a small ε₂.", "From 1.25 eV to 1.32 eV, ε₁ is negative for one polarisation and positive for another, and that is the widest of several such stretches. But to count as hyperbolic it has to be larger in size than ε₂ in both, and no such range is 0.05 eV wide. Within that stretch it comes nearest at 1.28 eV, where ε is −2.9 + 54i along c and 2.9 + 51i along a.", "The remaining notes are on the crystal's structure and ground state.", "The magnetic order is undecided, since the lowest states are too close to rank with confidence. DFT often gives a metal weak moments that the real one lacks, so this one's may not be real."]}, "run_times": {"this_property": ["r²SCAN single point with independent-particle optics (8 atoms, 686 k-points, 131 bands, k·p interpolation between the k-points, spin-polarised): 75 s on 16 vCPUs (AMD EPYC)."]}}